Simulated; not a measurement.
{"formula": "Y3Mg3PtZn2", "space_group": "P-62m", "property": "relaxed structure and formation energy", "method": {"name": "r²SCAN", "program": "dft", "known_error": "On alloys and other crystals with few anions or none in our tests, it missed measured formation enthalpies by 0.05 eV per atom and volumes by 1.5% on average. Its competing phases and elements may have used any of our builds. Put on one zero, their energies agreed within 0.13 meV per atom in nine of ten, but about one magnetic run in fifty ended in another state."}, "notes": ["A learned potential took the relaxation's first steps, and DFT finished it. No distortion of lower symmetry was looked for, except any that an order of spins or orbitals brings, so the crystal may be unstable against one.", "The values with spin–orbit coupling rest on a further run, with no atom moved. All the others leave it out.", "The hull is built from a list of measured and predicted phases of these elements, in the same method. Most of those were relaxed by a learned potential and then loosely by DFT, which in a few left the potential's cell as it was.", "In our tests the cohesive energies of 22 transition metals missed by 0.4 eV per atom on average, and a compound carries its elements' errors in proportion.", "The states at the Fermi level are averaged over about 0.1 eV.", "The formation energy is relative to hcp Y (ferromagnetic in r²SCAN, unlike the real metal; the moments lower that metal by about 40 meV per Y atom), hcp Mg, fcc Pt and hcp Zn.", "Our list of phases has no other structure of this formula, so none was compared."], "structure": {"cell": {"a": 7.42, "c": 4.216}, "sites": [["Y", "3f", 0.4047, 0, 0], ["Mg", "3g", 0.7616, 0, 0.5], ["Pt", "1a", 0, 0, 0], ["Zn", "2d", "1/3", "2/3", 0.5]], "relaxed_in": "r²SCAN", "before_relaxation": {"source": "a calculated one from the Open Quantum Materials Database", "space_group": "P-62m", "cell": {"a": 7.456, "c": 4.175}, "sites": [["Y", "3f", 0.4043, 0, 0], ["Mg", "3g", 0.76, 0, 0.5], ["Pt", "1a", 0, 0, 0], ["Zn", "2d", "1/3", "2/3", 0.5]]}}, "values": {"formation_energy_eV_per_atom": -0.525, "energy_above_hull_meV_per_atom": 24, "cohesive_energy_eV_per_atom": 3.43, "band_gap_eV": 0.0, "states_at_fermi_level_per_eV_per_atom": 1.06, "unenhanced_sommerfeld_coefficient_mJ_per_K2_per_mol_of_atoms": 2.49, "density_g_per_cm3": 5.5, "volume_Å3_per_atom": 22.34, "magnetic_order": "none", "formation_energy_with_spin_orbit_eV_per_atom": -0.521, "band_gap_with_spin_orbit_eV": 0.0, "states_at_fermi_level_with_spin_orbit_per_eV_per_atom": 1.03, "dimensions_of_bonding": 3, "is_polar": false, "nearest_neighbours_Å": {"Mg–Pt": 2.75, "Mg–Zn": 2.89, "Y–Pt": 3.0}, "neighbours": {"Y": "1 Pt at 3.00 Å, 4 Zn at 3.09 Å and 6 Mg (4 at 3.36 and 2 at 3.39 Å)", "Mg": "2 Pt at 2.75 Å, 2 Zn at 2.89 Å, 2 Mg at 3.06 Å and 6 Y (4 at 3.36 and 2 at 3.39 Å)", "Pt": "6 Mg at 2.75 Å and 3 Y at 3.00 Å", "Zn": "3 Mg at 2.89 Å and 6 Y at 3.09 Å"}, "shortest_distances_of_other_pairs_Å": {"Y–Y": 3.91}, "lowest_mixture_of_other_formulas": [{"formula": "YMgZn", "space_group": "P-62m", "share_of_atoms": 0.667, "formation_energy_eV_per_atom": -0.317, "structure_is_from": "the Materials Project"}, {"formula": "YMgPt", "space_group": "Pnma", "share_of_atoms": 0.333, "formation_energy_eV_per_atom": -1.016, "structure_is_from": "our own calculations"}], "energy_above_that_mixture_meV_per_atom": 24}, "notes_on_the_results": {"notes": ["No lower state came from starting with parallel or opposed spins."]}, "run_times": {"relaxation_and_ground_state": ["The learned potential PET-MAD, first guess at the structure, which DFT may not use (9 atoms): 14 s on 4 vCPUs (AMD EPYC).", "r²SCAN single point, 12 runs (9 atoms): from 8 s (225 k-points, light settings) to 29 s (225 k-points, spin-polarised, light settings) on 4 vCPUs (AMD EPYC), summing to 3.1 min.", "r²SCAN single point, 8 runs (18 atoms, spin-polarised, light settings): from 8 s (5×5×5 k-mesh) to 41 s (162 k-points) on 16 vCPUs (AMD EPYC), summing to 3.1 min.", "r²SCAN relaxation (9 atoms, 225 k-points, 6 steps): 20 s on 4 vCPUs (AMD EPYC).", "r²SCAN single point with band energies (9 atoms, 270 k-points, bands at 120 k-points): 10 s on 16 vCPUs (AMD EPYC).", "r²SCAN single point with density of states (9 atoms, 112 k-points, 896-point k-mesh for the density of states): 15 s on 4 vCPUs (AMD EPYC).", "r²SCAN+SOC single point with density of states (9 atoms, 112 k-points, 896-point k-mesh for the density of states): 24 s on 16 vCPUs (AMD EPYC).", "Together these used 75 vCPU-minutes."]}}